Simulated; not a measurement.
{"defect": "N in place of O", "place": "2.5 Å into the amorphous Al₂SiO₅ from interface 1, the Ga face, (0001), of GaN under Al₂SiO₅", "stack": "Al₂SiO₅ on GaN(0001)", "series": ["N on the O site of amorphous Al₂SiO₅ in a stack of Al₂SiO₅ on GaN(0001), by its depth at interface 1, the Ga face, (0001), of GaN under Al₂SiO₅"], "model": "The clean cell has 275 atoms and is 11.5 × 11.5 Å in the plane. It repeats 13 Å of GaN and 11 Å of amorphous Al₂SiO₅, with no vacuum. The cell is a periodic stack of 13 Å of GaN(0001), at its own r²SCAN lattice in the plane, and 11 Å of amorphous Al₂SiO₅, of about 2.8 g/cm³. The channel's two faces have 14 Ga–O, 7 N–Al, 5 N–Si, 3 N–H and 1 Ga–H bonds. The film has just enough oxygen to close every shell. The learned potentials NEP89 and PET-MAD melted the film and cooled it over about 110 ps, with restraints that kept the faces' chosen bonds, the layers and a small dipole, and kept it from crystallising. It was chosen from several such quenches for a clean gap and a weak field in the channel, in r²SCAN. r²SCAN made and undid 12 defects in it, to let it settle, and relaxed its atoms and its period. A real interface has many local structures, and this is only one model.", "method": "Plane-wave PAW DFT in our DFT code, with waves that fade out about a cutoff of 510 eV and end at 561, the one k-point (¼, ¼, ¼) and 0.01 eV of Gaussian smearing. The meta-GGA r²SCAN and the screened hybrid HSE06 each relaxed all the atoms, at a fixed lattice. The learned potential PET-MAD, which knows no charge, relaxed 52 starts near this site and proposed 16 forms. Rough neutral single points, and then the relaxed states' orbitals, suggested which charges could be stable with the Fermi level between about -0.8 and 4.8 eV on HSE06's scale below. No charge past ±4 was tried, nor past ±2 in a cell that differs from the clean one only by an O atom or an added H. This case is an exception, as its search went on to +5. r²SCAN relaxed the likeliest forms, and some that were built by rule, with the charge +5, +3, +2, +1, 0 or −1. In each charge that it held, it also relaxed any new form among the lowest two that another learned potential found from those forms and 32 or more distortions. That search had two rounds, whose starts and forms are counted together, repeats included. The second had more and other distortions, and handed up to twice as many forms to r²SCAN. There were also starts with the guest bonded to nearby O atoms, as nitrite, sulfite or selenite, and with any H of its own as a proton beside it. HSE06 relaxed the lowest of them and further starts, with the charge +5, +3, +2, +1, 0 or −1. Each charge's lowest state was then solved again, in every functional, with a free spin and a search for lower electronic states. A charge counts only if it stays at the defect. Its periodic images are removed by this study's own solution of Komsa and Pasquarello's model, with a Gaussian charge and a fitted dipole between layers of calculated permittivity, lined up at the far atoms. As a check, HSE06 relaxed each state again in a cell of twice the area, without that search. A layer's band edges are calculated apart, in the same functional on a k-mesh, and lined up by the potential at its inner atoms. They are the bulk material's, and lack a thin layer's confinement, though a monolayer's are those of the lone sheet. A crystal's have r²SCAN's shift from spin–orbit coupling, which nothing else has, and a glass's lie in the tails of its bands. No energy has vibrations or temperature.", "known_errors": "Against 10 measured levels of dangling bonds at Si and SiC under SiO₂, HSE06 was 0.58 eV off on average (28% of the gap). That failed our check, as it did no better between like cases than predicting no change. On Si its +1/0 levels were on average 0.31 eV too low (28%), and its 0/−1 levels 0.13 eV too high (12%). On SiC those of a C adatom over a second-layer C, which may not be the measured centre, were 2.01 eV too high (62%). On the hollow site, which was tried afterwards, its +1/0 level was 0.43 eV too low (13%), and its 0/−1 level 0.92 eV too high (28%). Against 46 measured levels of main-group defects in bulk crystals, placed in the middle of such stacks' channels, HSE06 gave a value for 43, and was 0.13 eV off on average (7% of the gap). That missed our marks, but beat predicting no change between like cases. Against 24 measured levels of transition metals placed likewise, HSE06 was 0.18 eV off on average (13% of the gap). That passed our check. Against 9 measured levels in insulators, which are less surely assigned, HSE06 gave a value for 7, and was 0.54 eV off on average (8% of the insulator's calculated gap), mostly too low. That missed our marks, but beat predicting no change between like cases. Against 36 measured valence offsets at insulators, HSE06 was 0.73 eV off on average (36% of their size), mostly too low. That missed our marks, but beat predicting no change between like cases. HSE06's isotropic hyperfine couplings were a median of 22% from 9 measured ones. That missed our marks, but beat predicting no change between like cases. A 4×4 k-mesh moved r²SCAN's formation energies of seven defects by up to 0.03 eV (about 1%) in a stack on Si that is 12 Å wide, and a Si vacancy's by 0.18 eV (about 5%) in one of 11 Å. The search for forms had one round unless the method says two, and it can miss a lower one, above all in a glass. After one round, a harder search put some charge over 0.1 eV lower in r²SCAN in 18 of 70 random defects, by 0.55 eV on average (19% of those formation energies) and up to 1.3. After two, a third round did so in 8 of 50 others, by 0.47 eV on average (23% of those formation energies) and up to 1.0. A state with fewer than two unpaired electrons had our DFT code's light search for lower electronic states, and its standard one lowered none of 180 such states. In 139 defects, VASP's r²SCAN levels on the same structures differed by 0.02 eV on average (0.8% of the first layer's HSE06 gap).", "notes": ["In HSE06 these atoms have left their sites in the clean stack, by up to 1.6 Å: in charge +3, N276. The energies and levels of such a charge include that rearrangement.", "In HSE06's charge +3 the stack has rebonded well beyond the defect, and an atom over 5 Å away has moved by over 1 Å. Its energy and levels include that rearrangement.", "The starts as nitrite, in charge +5, lay too high to count or didn't keep that charge at the defect, in HSE06 too.", "A cell of twice the area moves HSE06's energy of charge +2 by -0.16 eV, so the values aren't converged to better than that.", "The defect may have further levels in its own layer's wider gap, since a charge whose orbital lies in the bands of GaN can't be kept on it here.", "A level within about 1 eV of an edge of amorphous Al₂SiO₅ may be that of a carrier which the glass traps by itself, beside the defect.", "At a level outside the gap of GaN, one of the two charges would in time give its carrier to those bands. It stays at the defect here, since this thin cell's gap is wider or its own atoms hold it.", "In the cell of twice the area, the stack rearranged far from the defect in charge −1, so that gives no check."], "conventions": "Edges, levels and orbitals count from each functional's own valence edge of GaN, where that layer comes nearest to the defect. A formation energy has the Fermi level there, and exchanges atoms with N₂ molecules and O₂ molecules. Atoms keep their numbers in the clean stack. The near atoms' places count from the defect's centre, with z across the layers. Each is at its periodic image nearest that, so a bond may cross the cell's edge. An IAO charge is an atom's charge in our DFT code's intrinsic atomic orbitals. A distortion includes any shift of whole layers against each other, which so small a cell can exaggerate.", "the_site_in_the_clean_stack_in_HSE06": {"atoms": [{"atom": "O228", "bonds_angstrom": ["Si 1.610", "Si 1.647"], "bond_angles_degrees": [139.6], "iao_charge": -0.89}]}, "band_edges_eV": {"HSE06": {"GaN": {"valence": 0.0, "conduction": 3.21}, "amorphous Al₂SiO₅": {"valence": -0.82, "conduction": 4.89}}, "HISS": {"GaN": {"valence": 0.0, "conduction": 4.06}, "amorphous Al₂SiO₅": {"valence": -1.06, "conduction": 5.7}}, "TASK": {"GaN": {"valence": 0.0, "conduction": 3.11}, "amorphous Al₂SiO₅": {"valence": -0.66, "conduction": 5.86}}, "r²SCAN": {"GaN": {"valence": 0.0, "conduction": 2.36}, "amorphous Al₂SiO₅": {"valence": -0.54, "conduction": 4.07}}, "G₀W₀ from HSE06, in the bulk crystal, on HSE06's scale, with no like correction to the defect's levels": {"known_error": "G₀W₀'s edges aren't shown to be better than the hybrids'. It has no vertex terms or vibrations, its gap of Si is 1.41 eV, or 26% over the 1.12 measured at room temperature, and a start from r²SCAN made seven crystals' gaps 6 to 15% narrower.", "GaN": {"valence": -0.8, "conduction": 3.11}}}, "lowest held charges as the Fermi level rises through the gap of GaN": {"HSE06": ["+1", "−1"], "HISS": ["+2", "+1", "−1"], "TASK": ["+1", "0", "−1"], "r²SCAN": ["+1", "0", "−1"]}, "charge_transition_levels": [{"charges": "+3/+2", "eV": {"HSE06": -0.91, "HISS": -0.69, "TASK": -1.84}, "against GaN": {"under the valence edge": ["HSE06", "HISS", "TASK"]}, "in_HSE06": {"both_charges_can_be_the_lowest": true, "mass_weighted_distortion_angstrom_root_u": 6.5, "note": "The two charges differ in their bonds, so the distortion and any relaxation energy include that rebonding, which may have a barrier.", "from the edges of GaN, eV": {"over_valence": -0.91, "under_conduction": 4.12}, "from the edges of amorphous Al₂SiO₅, eV": {"over_valence": -0.09, "under_conduction": 5.81}, "eV in a cell of twice the area": -1.08}}, {"charges": "+2/+1", "eV": {"HSE06": -0.02, "HISS": 0.39, "TASK": -0.68}, "against GaN": {"under the valence edge": ["HSE06", "TASK"], "in the gap": ["HISS"]}, "in_HSE06": {"both_charges_can_be_the_lowest": true, "mass_weighted_distortion_angstrom_root_u": 9.3, "note": "The two charges differ in their bonds, so the distortion and any relaxation energy include that rebonding, which may have a barrier.", "from the edges of GaN, eV": {"over_valence": -0.02, "under_conduction": 3.23}, "from the edges of amorphous Al₂SiO₅, eV": {"over_valence": 0.8, "under_conduction": 4.92}, "at the fixed atoms of charge +2": {"vertical_level_eV": 2.75, "relaxation_energy_eV": 2.77}, "eV in a cell of twice the area": 0.07}}, {"charges": "+1/0", "eV": {"HSE06": 0.99, "HISS": 1.27, "TASK": 0.21, "r²SCAN": 0.24}, "against GaN": {"in the gap": ["HSE06", "HISS", "TASK", "r²SCAN"]}, "in_HSE06": {"both_charges_can_be_the_lowest": false, "mass_weighted_distortion_angstrom_root_u": 10.6, "note": "The two charges differ in their bonds, so the distortion and any relaxation energy include that rebonding, which may have a barrier.", "from the edges of GaN, eV": {"over_valence": 0.99, "under_conduction": 2.22}, "from the edges of amorphous Al₂SiO₅, eV": {"over_valence": 1.81, "under_conduction": 3.91}, "eV in a cell of twice the area": 1.05}}, {"charges": "+1/−1", "eV": {"HSE06": 0.88, "HISS": 1.16, "TASK": 0.44, "r²SCAN": 0.35}, "against GaN": {"in the gap": ["HSE06", "HISS", "TASK", "r²SCAN"]}, "in_HSE06": {"both_charges_can_be_the_lowest": true, "note": "The two charges differ in their bonds, so the distortion and any relaxation energy include that rebonding, which may have a barrier.", "from the edges of GaN, eV": {"over_valence": 0.88, "under_conduction": 2.33}, "from the edges of amorphous Al₂SiO₅, eV": {"over_valence": 1.71, "under_conduction": 4.01}}}, {"charges": "0/−1", "eV": {"HSE06": 0.78, "HISS": 1.06, "TASK": 0.66, "r²SCAN": 0.46}, "against GaN": {"in the gap": ["HSE06", "HISS", "TASK", "r²SCAN"]}, "in_HSE06": {"both_charges_can_be_the_lowest": false, "note": "The two charges differ in their bonds, so the distortion and any relaxation energy include that rebonding, which may have a barrier.", "from the edges of GaN, eV": {"over_valence": 0.78, "under_conduction": 2.43}, "from the edges of amorphous Al₂SiO₅, eV": {"over_valence": 1.6, "under_conduction": 4.11}, "at the fixed atoms of charge 0": {"vertical_level_eV": 3.46, "relaxation_energy_eV": 2.68}}}], "U = E(q+1) + E(q−1) − 2E(q), in eV, by q": {"+2": {"HSE06": 0.89, "HISS": 1.07, "TASK": 1.16}, "+1": {"HSE06": 1.01, "HISS": 0.88, "TASK": 0.89}, "0": {"HSE06": -0.21, "HISS": -0.21, "TASK": 0.45, "r²SCAN": 0.22}}, "charge_states": [{"charge": "+3", "formation_energy_eV": {"HSE06": 4.9, "HISS": 4.13}, "in_HSE06": {"net_spin_moment_mu_B": 0, "atoms": [{"atom": "N276", "bonds_angstrom": {"O183": 1.417, "O198": 1.55, "Si238": 1.757}, "bond_angles_degrees": [59.7, 114.2, 122.1], "iao_charge": -0.13}, {"atom": "Ga147", "bonds_angstrom": {"N129": 1.882, "N126": 1.898, "N132": 1.899}, "bond_angles_degrees": [114.0, 114.0, 118.3], "iao_charge": 0.95, "iao_charge_in_the_clean_stack": 0.95}, {"atom": "O162", "bonds_angstrom": {"Si272": 1.637, "Si258": 1.73}, "bond_angles_degrees": [113.6], "iao_charge": -0.86, "iao_charge_in_the_clean_stack": -0.87}, {"atom": "O154", "bonds_angstrom": {"Si238": 1.523, "Ga139": 1.838}, "bond_angles_degrees": [172.2], "iao_charge": -0.83, "iao_charge_in_the_clean_stack": -0.85}, {"atom": "Al235", "bonds_angstrom": {"O157": 1.703, "O153": 1.775, "O185": 1.804, "O203": 1.861}, "bond_angles_degrees": [98.1, 104.3, 107.6, 110.4, 110.5, 124.4], "iao_charge": 1.35, "iao_charge_in_the_clean_stack": 1.32}, {"atom": "O183", "bonds_angstrom": {"N276": 1.417, "Si173": 1.776, "Al232": 1.866}, "bond_angles_degrees": [110.1, 116.8, 132.9], "iao_charge": -0.49, "iao_charge_in_the_clean_stack": -0.9}, {"atom": "Al234", "bonds_angstrom": {"O240": 1.738, "O202": 1.747, "O263": 1.821, "O187": 1.876}, "bond_angles_degrees": [99.2, 101.6, 103.5, 115.0, 115.2, 122.4], "iao_charge": 1.4, "iao_charge_in_the_clean_stack": 1.37}, {"atom": "Al184", "bonds_angstrom": {"O191": 1.734, "O207": 1.805, "N10": 1.84, "O188": 1.874}, "bond_angles_degrees": [100.1, 101.3, 101.4, 112.1, 116.2, 126.1], "iao_charge": 1.28, "iao_charge_in_the_clean_stack": 1.26}], "new_bonds_angstrom": {"O162–Si258": 1.73, "Al170–O244": 2.09, "Al174–O251": 2.18, "O183–N276": 1.42, "O198–N276": 1.55, "Si238–N276": 1.76, "O266–Al271": 1.93}, "broken_bonds_angstrom": {"Ga147–O162": 2.62, "O154–Al235": 2.89, "O183–Al234": 2.97, "Al184–O251": 2.69, "Al223–O233": 2.69, "O240–Al271": 3.58}, "largest_move_of_a_host_atom_angstrom": {"within 5 Å": 0.87, "beyond": 1.11}, "localised_orbitals": [{"eV": 3.67, "spin": "both", "filling": 0.0, "share_on_the_near_atoms": 0.84, "largest_shares": {"N276": 0.38, "O198": 0.25, "O183": 0.09}}], "included_correction_for_periodic_images_eV": 0.98, "near_atoms_angstrom": {"N276": [-1.45, -0.27, 0.57], "Si238": [-0.92, -1.74, -0.25], "O158": [1.31, 0.03, -1.57], "O183": [-1.06, 0.04, 1.89], "O240": [2.07, -0.48, 0.97], "Si258": [2.34, 0.36, -0.4], "O154": [-0.8, -1.93, -1.75], "Al232": [-0.69, 1.86, 2.04], "O198": [-2.4, -1.49, 0.45], "O217": [2.21, 1.87, 0.07], "O203": [-0.16, -2.89, 0.59], "O182": [-0.85, 2.81, 0.7], "O151": [-2.16, 1.59, -1.52], "Al234": [1.83, 0.18, 2.56], "Al195": [-1.07, 2.94, -0.96], "O263": [0.99, 1.8, 2.61], "Si173": [-0.76, -0.96, 3.33], "O187": [0.87, -1.23, 3.34], "Ga143": [1.41, 0.33, -3.38], "O152": [0.58, 3.24, -1.64], "Al235": [1.01, -3.81, -0.53], "O162": [3.9, 0.04, -1.07], "O157": [2.23, -3.07, -1.47], "Ga139": [-0.77, -1.92, -3.59], "O202": [3.15, 0.44, 3.68], "N129": [2.75, -0.96, -3.99], "O153": [-0.05, -4.8, -1.55], "Si272": [5.07, -0.16, 0.05], "O185": [1.74, -4.89, 0.71], "Ga147": [4.5, -0.4, -3.59], "N126": [4.99, 1.39, -4.02], "N132": [-5.65, -1.68, -4.0], "O188": [-2.4, 2.1, 6.49], "Al184": [-3.58, 3.32, 7.3], "O207": [-2.88, 4.87, 6.71], "O191": [-5.26, 3.53, 6.9], "N10": [-3.67, 3.1, 9.12]}}, "change of HSE06's formation energy in a cell of twice the area, eV": 0.01}, {"charge": "+2", "formation_energy_eV": {"HSE06": 3.99, "HISS": 3.44}, "in_HSE06": {"net_spin_moment_mu_B": 1, "atoms": [{"atom": "N276", "bonds_angstrom": {"O183": 1.4, "Si238": 1.801}, "bond_angles_degrees": [116.6], "iao_charge": -0.29}, {"atom": "Ga147", "bonds_angstrom": {"N129": 1.893, "N126": 1.914, "N132": 1.922}, "bond_angles_degrees": [110.6, 111.1, 115.8], "iao_charge": 0.95, "iao_charge_in_the_clean_stack": 0.95}, {"atom": "O162", "bonds_angstrom": {"Si272": 1.668, "Si258": 1.766}, "bond_angles_degrees": [109.6], "iao_charge": -0.84, "iao_charge_in_the_clean_stack": -0.87}, {"atom": "O154", "bonds_angstrom": {"Si238": 1.552, "Ga139": 1.826}, "bond_angles_degrees": [173.4], "iao_charge": -0.85, "iao_charge_in_the_clean_stack": -0.85}, {"atom": "Al235", "bonds_angstrom": {"O157": 1.708, "O203": 1.79, "O153": 1.794, "O185": 1.816}, "bond_angles_degrees": [98.4, 106.8, 106.9, 109.1, 109.5, 124.6], "iao_charge": 1.35, "iao_charge_in_the_clean_stack": 1.32}, {"atom": "O183", "bonds_angstrom": {"N276": 1.4, "Si173": 1.762, "Al232": 1.841}, "bond_angles_degrees": [98.0, 120.6, 134.5], "iao_charge": -0.47, "iao_charge_in_the_clean_stack": -0.9}, {"atom": "Al234", "bonds_angstrom": {"O240": 1.735, "O202": 1.749, "O263": 1.84, "O187": 1.878}, "bond_angles_degrees": [100.7, 101.3, 103.3, 115.1, 116.6, 119.7], "iao_charge": 1.4, "iao_charge_in_the_clean_stack": 1.37}, {"atom": "Al184", "bonds_angstrom": {"O191": 1.74, "O207": 1.803, "N10": 1.848, "O188": 1.876}, "bond_angles_degrees": [100.5, 100.9, 102.9, 111.7, 114.7, 126.4], "iao_charge": 1.28, "iao_charge_in_the_clean_stack": 1.26}], "new_bonds_angstrom": {"O162–Si258": 1.77, "Al174–O251": 2.27, "O183–N276": 1.4, "O198–Al246": 2.27, "Si238–N276": 1.8, "O266–Al271": 1.94}, "broken_bonds_angstrom": {"Ga147–O162": 2.39, "O154–Al235": 3.03, "O183–Al234": 2.87, "Al184–O251": 2.63, "Al223–O233": 2.58, "O240–Al271": 3.48}, "largest_move_of_a_host_atom_angstrom": {"within 5 Å": 0.96, "beyond": 1.0}, "hirshfeld_spins": {"N276": 0.71, "O183": 0.13}, "hyperfine_couplings_MHz": [{"atom": "N276", "isotope": "N-14", "isotropic": 35.2, "principal_values": [-8.7, -6.4, 120.8]}, {"atom": "O183", "isotope": "O-17", "isotropic": -15.3, "principal_values": [-62.1, 6.6, 9.6]}, {"atom": "Si238", "isotope": "Si-29", "isotropic": 29.1, "principal_values": [27.2, 29.8, 30.4]}, {"atom": "O240", "isotope": "O-17", "isotropic": -5.2, "principal_values": [-12.8, -1.4, -1.3]}], "localised_orbitals": [{"eV": 2.08, "spin": "down", "filling": 0.0, "share_on_the_near_atoms": 0.97, "largest_shares": {"N276": 0.68, "O183": 0.12}}], "included_correction_for_periodic_images_eV": 0.4, "near_atoms_angstrom": {"N276": [-0.66, -0.07, 0.56], "Si238": [-0.99, -1.7, -0.11], "O183": [-0.91, 0.11, 1.92], "O158": [1.43, -0.05, -1.62], "O240": [2.21, -0.48, 0.97], "Si258": [2.43, 0.32, -0.44], "O154": [-0.87, -1.7, -1.66], "Al232": [-0.6, 1.93, 2.01], "O203": [-0.01, -2.82, 0.59], "O217": [2.25, 1.83, 0.01], "O151": [-2.17, 1.56, -1.47], "Al234": [1.89, 0.2, 2.53], "O182": [-0.9, 2.98, 0.75], "O198": [-2.36, -2.22, 0.52], "Al195": [-1.11, 2.95, -0.93], "O263": [1.08, 1.85, 2.57], "Si173": [-0.71, -0.89, 3.36], "O152": [0.55, 3.2, -1.64], "O187": [0.92, -1.19, 3.34], "Ga143": [1.41, 0.32, -3.4], "Al235": [1.01, -3.78, -0.52], "Ga139": [-0.79, -1.91, -3.47], "O157": [2.27, -3.14, -1.48], "O162": [4.01, 0.03, -1.15], "O202": [3.22, 0.47, 3.64], "N129": [2.75, -0.96, -4.0], "O153": [-0.1, -4.75, -1.55], "Si272": [5.12, -0.28, 0.05], "O185": [1.73, -4.92, 0.7], "Ga147": [4.47, -0.39, -3.46], "N126": [4.97, 1.38, -4.02], "N132": [-5.67, -1.67, -3.97], "O188": [-2.4, 2.11, 6.49], "Al184": [-3.59, 3.32, 7.28], "O207": [-2.89, 4.89, 6.73], "O191": [-5.28, 3.5, 6.9], "N10": [-3.67, 3.11, 9.11]}}, "change of HSE06's formation energy in a cell of twice the area, eV": -0.16}, {"charge": "+1", "formation_energy_eV": {"HSE06": 3.96, "HISS": 3.83, "r²SCAN": 4.59}, "in_HSE06": {"net_spin_moment_mu_B": 0, "atoms": [{"atom": "N276", "bonds_angstrom": {"O183": 1.497, "Si238": 1.746, "Si258": 1.83}, "bond_angles_degrees": [111.7, 112.9, 117.0], "iao_charge": -0.63}, {"atom": "O154", "bonds_angstrom": {"Si238": 1.555, "Ga139": 1.814}, "bond_angles_degrees": [177.8], "iao_charge": -0.85, "iao_charge_in_the_clean_stack": -0.85}, {"atom": "Al235", "bonds_angstrom": {"O157": 1.702, "O203": 1.775, "O153": 1.795, "O185": 1.818}, "bond_angles_degrees": [97.3, 107.7, 108.4, 108.7, 109.6, 123.8], "iao_charge": 1.35, "iao_charge_in_the_clean_stack": 1.32}, {"atom": "O183", "bonds_angstrom": {"N276": 1.497, "Si173": 1.746, "Al232": 1.833}, "bond_angles_degrees": [106.5, 116.8, 133.9], "iao_charge": -0.55, "iao_charge_in_the_clean_stack": -0.9}, {"atom": "Al234", "bonds_angstrom": {"O202": 1.722, "O240": 1.723, "O263": 1.84, "O187": 1.855}, "bond_angles_degrees": [98.1, 104.2, 110.0, 112.8, 112.9, 119.2], "iao_charge": 1.38, "iao_charge_in_the_clean_stack": 1.37}, {"atom": "Al184", "bonds_angstrom": {"O191": 1.752, "O207": 1.796, "N10": 1.846, "O188": 1.865}, "bond_angles_degrees": [101.1, 101.4, 106.1, 111.6, 113.3, 123.5], "iao_charge": 1.27, "iao_charge_in_the_clean_stack": 1.26}, {"atom": "O251", "bonds_angstrom": {"Si169": 1.697, "Al230": 1.822, "Al174": 2.201}, "bond_angles_degrees": [97.4, 125.3, 128.7], "iao_charge": -0.88, "iao_charge_in_the_clean_stack": -0.9}, {"atom": "O240", "bonds_angstrom": {"Si258": 1.61, "Al234": 1.723}, "bond_angles_degrees": [118.5], "iao_charge": -0.93, "iao_charge_in_the_clean_stack": -0.88}], "new_bonds_angstrom": {"Al174–O251": 2.2, "O183–N276": 1.5, "O198–Al246": 2.14, "Si238–N276": 1.75, "Si258–N276": 1.83, "O266–Al271": 1.99}, "broken_bonds_angstrom": {"O154–Al235": 2.96, "O183–Al234": 2.73, "Al184–O251": 2.65, "O240–Al271": 3.15}, "largest_move_of_a_host_atom_angstrom": {"within 5 Å": 0.89, "beyond": 0.87}, "localised_orbitals": [{"eV": -0.83, "spin": "both", "filling": 1.0, "share_on_the_near_atoms": 0.7, "largest_shares": {"N276": 0.34, "O240": 0.13}}], "included_correction_for_periodic_images_eV": 0.06, "near_atoms_angstrom": {"N276": [-0.34, -0.08, 0.41], "Si258": [1.39, 0.39, 0.03], "Si238": [-0.87, -1.65, -0.15], "O183": [-0.68, 0.17, 1.85], "O158": [1.5, -0.03, -1.5], "O240": [2.15, -0.29, 1.27], "O217": [1.66, 1.95, 0.23], "O154": [-0.79, -1.78, -1.69], "O203": [0.06, -2.82, 0.57], "Al232": [-0.59, 1.99, 2.08], "O151": [-2.16, 1.59, -1.46], "O198": [-2.23, -2.17, 0.53], "O182": [-0.94, 3.0, 0.79], "Al195": [-1.13, 2.99, -0.89], "Al234": [1.86, 0.33, 2.85], "Si173": [-0.67, -0.81, 3.29], "O263": [1.03, 1.97, 2.83], "Ga143": [1.45, 0.3, -3.31], "O152": [0.49, 3.26, -1.65], "O187": [0.94, -1.13, 3.53], "Al235": [1.04, -3.8, -0.54], "Ga139": [-0.77, -1.92, -3.5], "O157": [2.28, -3.18, -1.52], "O153": [-0.09, -4.77, -1.55], "O202": [3.3, 0.59, 3.75], "O185": [1.78, -4.89, 0.71], "Al174": [-3.66, 2.68, 2.69], "O251": [-3.95, 3.64, 4.66], "O188": [-2.43, 2.1, 6.48], "Si169": [-3.34, 5.15, 5.1], "Al230": [-5.57, 2.9, 5.04], "Al184": [-3.64, 3.28, 7.26], "O207": [-2.98, 4.87, 6.73], "O191": [-5.35, 3.32, 6.87], "N10": [-3.69, 3.09, 9.1]}}, "change of HSE06's formation energy in a cell of twice the area, eV": -0.06, "higher_forms_without_the_electronic_search": {"HSE06": [{"eV_higher": 0.1, "net_spin_moment_mu_B": 0, "new_bonds_angstrom": {"O183–N276": 1.48, "O217–Al222": 2.26, "Si238–N276": 1.75, "Si258–N276": 1.78}, "broken_bonds_angstrom": {"O183–Al234": 2.6}}], "r²SCAN": [{"eV_higher": 0.12, "net_spin_moment_mu_B": 0, "new_bonds_angstrom": {"O183–N276": 1.53, "O217–Al222": 2.29, "Si238–N276": 1.75, "Si258–N276": 1.78}, "broken_bonds_angstrom": {"O183–Al234": 2.62}}, {"eV_higher": 0.2, "net_spin_moment_mu_B": 0, "new_bonds_angstrom": {"O158–N276": 1.65, "Si238–N276": 1.75, "Si258–N276": 1.7}}, {"eV_higher": 1.17, "net_spin_moment_mu_B": 0, "new_bonds_angstrom": {"O183–N276": 1.58, "O214–Si258": 1.76, "O217–Al232": 1.94, "Al232–N276": 1.86, "Si238–N276": 1.73}, "broken_bonds_angstrom": {"O183–Al234": 2.79, "Al232–O250": 3.29}}]}}, {"charge": "0", "formation_energy_eV": {"HSE06": 4.95, "HISS": 5.09, "r²SCAN": 4.84}, "in_HSE06": {"net_spin_moment_mu_B": 1, "atoms": [{"atom": "N276", "bonds_angstrom": {"Si238": 1.697, "Si258": 1.714}, "bond_angles_degrees": [135.0], "iao_charge": -0.8}], "new_bonds_angstrom": {"Si238–N276": 1.7, "Si258–N276": 1.71}, "largest_move_of_a_host_atom_angstrom": {"within 5 Å": 0.15, "beyond": 0.06}, "hirshfeld_spins": {"N276": 0.7}, "hyperfine_couplings_MHz": [{"atom": "N276", "isotope": "N-14", "isotropic": 28.4, "principal_values": [-11.2, -10.2, 106.7]}, {"atom": "O183", "isotope": "O-17", "isotropic": -53.3, "principal_values": [-72.6, -43.8, -43.6]}, {"atom": "O158", "isotope": "O-17", "isotropic": -15.2, "principal_values": [-50.4, 2.3, 2.6]}, {"atom": "Si238", "isotope": "Si-29", "isotropic": 37.0, "principal_values": [34.5, 37.6, 38.8]}], "localised_orbitals": [{"eV": -0.51, "spin": "down", "filling": 1.0, "share_on_the_near_atoms": 0.79, "largest_shares": {"N276": 0.46, "O182": 0.07}}, {"eV": 2.91, "spin": "down", "filling": 0.0, "share_on_the_near_atoms": 0.96, "largest_shares": {"N276": 0.65}}], "included_correction_for_periodic_images_eV": 0.0, "near_atoms_angstrom": {"N276": [0.0, 0.0, 0.0], "Si238": [-0.74, -1.51, -0.2], "Si258": [1.62, 0.56, 0.03], "O183": [-0.47, 0.25, 2.38], "O158": [1.96, 0.19, -1.49], "O154": [-0.31, -2.11, -1.64], "O240": [2.32, 0.01, 1.46], "O198": [-2.28, -1.56, 0.11], "O217": [1.83, 2.12, 0.3], "O203": [-0.1, -2.78, 0.68], "Al232": [-0.63, 1.98, 2.15], "O151": [-2.13, 1.57, -1.51], "O182": [-0.92, 2.92, 0.79], "Al195": [-1.09, 2.94, -0.88], "Al234": [1.42, 0.35, 3.0], "Ga143": [1.54, 0.31, -3.28], "O152": [0.54, 3.25, -1.64]}}, "change of HSE06's formation energy in a cell of twice the area, eV": -0.01, "higher_forms_without_the_electronic_search": {"r²SCAN": [{"eV_higher": 0.16, "net_spin_moment_mu_B": 1, "new_bonds_angstrom": {"Al174–O251": 2.18, "Al176–O226": 2.24, "O198–Al246": 2.06, "Si238–N276": 1.7, "Si258–N276": 1.75, "O266–Al271": 2.02}, "broken_bonds_angstrom": {"O154–Al235": 2.76, "O183–Al234": 2.72, "Al184–O251": 2.66, "O240–Al271": 3.23}}, {"eV_higher": 0.2, "net_spin_moment_mu_B": 1, "new_bonds_angstrom": {"Al206–O249": 2.12, "O217–Al271": 2.11, "Al232–O270": 1.86, "Al232–N276": 2.0, "Si238–N276": 1.78, "Si258–N276": 1.78, "O263–Al271": 2.16}, "broken_bonds_angstrom": {"O154–Al235": 2.54, "Al174–O211": 2.54, "Al223–O233": 2.67, "Al232–O250": 2.32, "Al232–O263": 2.96, "O254–Al271": 3.62}}, {"eV_higher": 0.3, "net_spin_moment_mu_B": 1, "new_bonds_angstrom": {"O217–Al232": 2.09, "Al232–N276": 2.07, "Si238–N276": 1.74, "Si258–N276": 1.75}, "broken_bonds_angstrom": {"O154–Al235": 2.5, "Al232–O250": 3.04}}]}}, {"charge": "−1", "formation_energy_eV": {"HSE06": 5.73, "HISS": 6.15, "r²SCAN": 5.3}, "in_HSE06": {"net_spin_moment_mu_B": 0, "atoms": [{"atom": "N276", "bonds_angstrom": {"Si238": 1.688, "Si258": 1.718, "Al232": 1.858}, "bond_angles_degrees": [114.6, 115.5, 120.3], "iao_charge": -1.14}, {"atom": "Al174", "bonds_angstrom": {"O270": 1.784, "O266": 1.796, "O171": 1.835, "O250": 1.843}, "bond_angles_degrees": [85.4, 95.9, 101.7, 109.8, 125.6, 127.9], "iao_charge": 1.4, "iao_charge_in_the_clean_stack": 1.35}, {"atom": "O211", "bonds_angstrom": {"Si215": 1.595, "Al261": 1.777}, "bond_angles_degrees": [125.5], "iao_charge": -0.91, "iao_charge_in_the_clean_stack": -0.88}, {"atom": "Al223", "bonds_angstrom": {"O254": 1.666, "O202": 1.724, "O236": 1.809, "O186": 1.876}, "bond_angles_degrees": [87.9, 104.9, 106.0, 111.1, 112.8, 130.4], "iao_charge": 1.39, "iao_charge_in_the_clean_stack": 1.37}, {"atom": "O233", "bonds_angstrom": {"Si205": 1.598, "Al230": 1.726}, "bond_angles_degrees": [151.8], "iao_charge": -0.9, "iao_charge_in_the_clean_stack": -0.86}, {"atom": "Al232", "bonds_angstrom": {"O182": 1.719, "O183": 1.782, "N276": 1.858, "O270": 1.885}, "bond_angles_degrees": [93.8, 94.0, 106.8, 115.8, 118.7, 129.5], "iao_charge": 1.29, "iao_charge_in_the_clean_stack": 1.34}, {"atom": "O250", "bonds_angstrom": {"Al253": 1.838, "Al174": 1.843, "Al261": 1.856}, "bond_angles_degrees": [92.2, 115.0, 144.4], "iao_charge": -0.9, "iao_charge_in_the_clean_stack": -0.87}, {"atom": "O263", "bonds_angstrom": {"Al222": 1.732, "Al234": 1.776, "Al271": 2.1}, "bond_angles_degrees": [76.4, 94.7, 169.1], "iao_charge": -0.94, "iao_charge_in_the_clean_stack": -0.91}], "new_bonds_angstrom": {"Al206–O249": 2.07, "O217–Al271": 2.11, "Al232–O270": 1.88, "Al232–N276": 1.86, "Si238–N276": 1.69, "Si258–N276": 1.72, "O263–Al271": 2.1}, "broken_bonds_angstrom": {"Al174–O211": 2.69, "Al223–O233": 2.72, "Al232–O250": 2.75, "Al232–O263": 3.05, "O254–Al271": 3.65}, "largest_move_of_a_host_atom_angstrom": {"within 5 Å": 1.35, "beyond": 0.72}, "localised_orbitals": [{"eV": 0.03, "spin": "both", "filling": 1.0, "share_on_the_near_atoms": 0.84, "largest_shares": {"N276": 0.51}}], "included_correction_for_periodic_images_eV": 0.06, "near_atoms_angstrom": {"N276": [-0.37, 0.18, 0.01], "Si258": [1.33, 0.44, -0.11], "Si238": [-0.88, -1.41, -0.24], "Al232": [-1.23, 1.27, 1.24], "O158": [1.75, -0.07, -1.56], "O240": [1.96, -0.17, 1.3], "O203": [-0.07, -2.6, 0.66], "O154": [-0.46, -2.08, -1.65], "O183": [-0.6, 0.38, 2.65], "O217": [2.05, 1.89, 0.11], "O198": [-2.41, -1.61, 0.13], "O182": [-0.94, 2.9, 0.76], "O151": [-2.21, 1.64, -1.53], "Al234": [1.27, 0.31, 2.93], "Al195": [-1.13, 3.04, -0.92], "O263": [1.39, 2.05, 2.62], "O270": [-3.1, 1.44, 1.15], "O152": [0.53, 3.22, -1.64], "Ga143": [1.49, 0.3, -3.32], "Al271": [3.16, 1.29, 1.8], "O202": [2.97, 0.41, 3.54], "Al222": [1.81, 3.71, 2.37], "O250": [-2.09, 2.46, 3.56], "Al174": [-3.67, 2.02, 2.74], "Al261": [-1.43, 4.14, 3.14], "O171": [-3.73, 0.62, 3.92], "Al253": [-2.39, 1.27, 4.93], "O211": [-2.94, 4.56, 2.3], "Al223": [3.97, -0.42, 4.67], "O236": [3.4, -2.12, 4.92], "Si215": [-2.81, -5.51, 1.61], "O266": [-5.29, 2.68, 3.15], "O254": [5.46, -0.57, 3.93], "O186": [4.1, -0.26, 6.53], "Al230": [-5.58, 2.97, 5.04], "O233": [5.67, 1.41, 5.75], "Si205": [5.54, 0.44, 7.02]}}, "higher_forms_without_the_electronic_search": {"r²SCAN": [{"eV_higher": 0.2, "net_spin_moment_mu_B": 0, "new_bonds_angstrom": {"O217–Al222": 2.18, "Al232–N276": 1.89, "Si238–N276": 1.69, "Si258–N276": 1.69}, "broken_bonds_angstrom": {"O183–Al234": 3.06, "Al232–O250": 2.75}}, {"eV_higher": 0.31, "net_spin_moment_mu_B": 0, "new_bonds_angstrom": {"Al232–N276": 1.91, "Si238–N276": 1.69, "Si258–N276": 1.71}, "broken_bonds_angstrom": {"Al232–O250": 2.87}}, {"eV_higher": 1.15, "net_spin_moment_mu_B": 0, "new_bonds_angstrom": {"Al195–N276": 1.93, "Si238–N276": 1.69, "Si258–N276": 1.71}, "broken_bonds_angstrom": {"O163–Al195": 2.99, "O219–Al222": 2.51}}]}}], "to_add_to_HSE06's_formation_energies_eV": {"with N from GaN that is in equilibrium with the element Ga": 1.12}, "charges_tried_and_not_held": {"HSE06": {"+5": "a hole lay in the stack's own filled states, wholly or in part"}, "r²SCAN": {"+5": "a hole lay in the stack's own filled states, wholly or in part", "+3": "a hole lay in the stack's own filled states, wholly or in part", "+2": "a hole lay in the stack's own filled states, wholly or in part"}}, "agreement_of_the_functionals": {"formation_energies_of_one_sign": "5 of 5"}, "run_times": ["r²SCAN relaxation in our DFT code (275 atoms): 123 s on 16 vCPUs (AMD EPYC).", "search of the defect's forms with the learned potential PET-MAD, 2 runs (275 atoms): 229 to 388 s each on 16 vCPUs (AMD EPYC).", "r²SCAN single point with a search for lower states in our DFT code (275 atoms): 134 s on 16 vCPUs (AMD EPYC).", "r²SCAN rough single points on the proposed forms in our DFT code, 3 runs (275 atoms): 196 to 236 s each on 16 vCPUs (AMD EPYC 9755, Intel Xeon 6975P-C).", "r²SCAN relaxation in our DFT code, 31 runs (275 atoms): 12 to 46 s each on one H100.", "relaxations with a learned potential, and not DFT, 6 runs (275 atoms): 9 to 18 s each on one shared H100.", "r²SCAN single point with a search for lower states in our DFT code, 5 runs (275 atoms): 13 to 25 s each on one H100.", "HSE06 relaxation in our DFT code (275 atoms): 426 s on 16 vCPUs (AMD EPYC).", "HSE06 single point with a search for lower states in our DFT code (275 atoms): 43 s on one H200.", "HSE06 relaxation in our DFT code, 15 runs (275 to 550 atoms): 19 to 105 s each on one H100.", "HSE06 single point with a search for lower states in our DFT code, 9 runs (275 atoms): 40 to 122 s each on one H100.", "HISS single point with a search for lower states in our DFT code, 6 runs (275 atoms): 54 to 75 s each on one H100.", "TASK single point with a search for lower states in our DFT code, 5 runs (275 atoms): 13 to 26 s each on one H100.", "TASK single point with a search for lower states in our DFT code (275 atoms): 131 s on 16 vCPUs (AMD EPYC).", "HSE06 relaxation in our DFT code (550 atoms): 34 s on one H200."]}